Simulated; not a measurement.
{"formula": "Na6CoS4", "space_group": "P6_3mc", "property": "a calculation that gave no result", "of": {"calculation": "magnetocrystalline anisotropy", "settings": {"functional": "r2SCAN", "self-consistent": false}}, "method": {"name": "magnetocrystalline anisotropy, for the crystal as relaxed in r²SCAN", "program": "dft"}, "notes": ["The remaining notes are on the crystal's structure and ground state.", "r²SCAN can choose the wrong magnetic order, or give one to a crystal that really has none."], "caution": "The crystal's structure or ground state is in some doubt; see the notes after the results.", "structure": {"cell": {"a": 8.859, "c": 6.85}, "sites": [["Na", "6c", 0.1472, 0.8528, 0], ["Na", "6c", 0.4696, 0.5304, 0.3273], ["Co", "2b", "1/3", "2/3", 0.7115], ["S", "2b", "1/3", "2/3", 0.0507], ["S", "6c", 0.1893, 0.8107, 0.6044]], "relaxed_in": "r²SCAN", "starting_structure": "a measured one from the Crystallography Open Database"}, "ground_state": {"method": "r²SCAN", "program": "dft", "energy_above_hull_meV_per_atom": 0, "magnetic_order": "antiferromagnetic"}, "notes_on_the_results": {"notes": ["The anisotropy is not settled, since the spins' response to spin–orbit coupling comes out unstable. An unstable response may be the method's fault, or the calculated collinear order may be no minimum.", "The remaining notes are on the crystal's structure and ground state.", "Without a U, the gap in r²SCAN of a compound with moments on an open d shell can be several times too narrow."]}, "run_times": {"this_calculation": ["r²SCAN single point with force-theorem magnetic anisotropy, stopped by an error, 3 runs (44 atoms, 18 k-points, spin-polarised): 8.2 to 10 min each on 16 vCPUs (AMD EPYC), summing to 28 min."]}}